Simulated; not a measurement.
{"formula": "Mn7Ti(PO4)12", "space_group": "P1", "property": "magnetic ground state among collinear orders", "method": {"name": "r²SCAN+U (U = 1.7 eV on Mn and 1.4 eV on Ti)", "program": "dft", "known_error": "On oxides and halides with a U in our tests, it told rightly whether a magnet has a net moment or is an antiferromagnet in 158 of 184, missed measured ordered moments by 0.3 μB on average, and gave an order to 10 of 11 that really have none. Its competing phases and elements may have used any of our builds. Put on one zero, their energies agreed within 0.13 meV per atom in nine of ten, but about one magnetic run in fifty ended in another state."}, "notes": ["The moments are spins alone, and a site's is that within a sphere whose radius is about 0.4 of its atom's shortest bond.", "A label such as Mn1 counts that element's sites, in the structure's order."], "caution": "Some of these results are doubtful; see the notes after them.", "structure": {"cell": {"a": 8.388, "b": 8.152, "c": 11.459, "alpha": 91.01, "beta": 90.05, "gamma": 90.09}, "sites": [["Mn", "1a", 0, 0, 0], ["Mn", "1a", 0.0053, 0.5077, 0.2659], ["Mn", "1a", 0.4449, 0.5048, 0.4997], ["Mn", "1a", 0.5022, 0.007, 0.2626], ["Mn", "1a", 0.5078, 0.4976, 0.0026], ["Mn", "1a", 0.9462, 0.0033, 0.4958], ["Mn", "1a", 0.9445, 0.5046, 0.7671], ["Ti", "1a", 0.4519, 0.0052, 0.7587], ["P", "1a", 0.0816, 0.8619, 0.7296], ["P", "1a", 0.09, 0.3633, 0.5279], ["P", "1a", 0.2235, 0.2953, 0.8762], ["P", "1a", 0.2271, 0.7903, 0.375], ["P", "1a", 0.3558, 0.8575, 0.0292], ["P", "1a", 0.3558, 0.36, 0.2349], ["P", "1a", 0.5975, 0.1536, 0.5232], ["P", "1a", 0.5903, 0.6344, 0.7399], ["P", "1a", 0.7232, 0.7202, 0.3895], ["P", "1a", 0.7288, 0.2235, 0.8946], ["P", "1a", 0.8613, 0.144, 0.2353], ["P", "1a", 0.8549, 0.6493, 0.0312], ["O", "1a", 0.046, 0.8911, 0.859], ["O", "1a", 0.0323, 0.4695, 0.4264], ["O", "1a", 0.0457, 0.6831, 0.6978], ["O", "1a", 0.0964, 0.1808, 0.4903], ["O", "1a", 0.1052, 0.1807, 0.9351], ["O", "1a", 0.1497, 0.6868, 0.2756], ["O", "1a", 0.1435, 0.4485, 0.8309], ["O", "1a", 0.1033, 0.8458, 0.4661], ["O", "1a", 0.1749, 0.3758, 0.215], ["O", "1a", 0.1896, 0.9131, 0.0667], ["O", "1a", 0.2603, 0.8911, 0.7096], ["O", "1a", 0.2552, 0.4229, 0.5659], ["O", "1a", 0.3475, 0.3419, 0.9685], ["O", "1a", 0.304, 0.9414, 0.3219], ["O", "1a", 0.2988, 0.1943, 0.7759], ["O", "1a", 0.3494, 0.6933, 0.4432], ["O", "1a", 0.3974, 0.1834, 0.197], ["O", "1a", 0.3551, 0.6741, -0.0061], ["O", "1a", 0.3936, 0.3918, 0.3627], ["O", "1a", 0.4052, 0.9558, 0.9229], ["O", "1a", 0.4721, 0.6207, 0.639], ["O", "1a", 0.5145, 0.0284, 0.6009], ["O", "1a", 0.4743, 0.8827, 0.1283], ["O", "1a", 0.4558, 0.4791, 0.1619], ["O", "1a", 0.5354, 0.5277, 0.8411], ["O", "1a", 0.5506, 0.1254, 0.3967], ["O", "1a", 0.5918, 0.8166, 0.7776], ["O", "1a", 0.5482, 0.3252, 0.5645], ["O", "1a", 0.6024, 0.824, 0.3246], ["O", "1a", 0.6559, 0.3234, 0.997], ["O", "1a", 0.6019, 0.1641, 0.8076], ["O", "1a", 0.6438, 0.5706, 0.4425], ["O", "1a", 0.6948, 0.0888, 0.1971], ["O", "1a", 0.6737, 0.6357, 0.0503], ["O", "1a", 0.7801, 0.1465, 0.5331], ["O", "1a", 0.7545, 0.5788, 0.6977], ["O", "1a", 0.8454, 0.6623, 0.299], ["O", "1a", 0.8036, 0.0683, 0.9444], ["O", "1a", 0.7986, 0.8249, 0.4892], ["O", "1a", 0.8528, 0.3187, 0.8273], ["O", "1a", 0.8584, 0.3269, 0.2735], ["O", "1a", 0.8967, 0.8266, 0.0685], ["O", "1a", 0.8921, 0.6226, 0.9025], ["O", "1a", 0.9204, 0.0357, 0.3343], ["O", "1a", 0.9797, 0.9789, 0.657], ["O", "1a", 0.9778, 0.3798, 0.6316], ["O", "1a", 0.9533, 0.5306, 0.1053], ["O", "1a", 0.9771, 0.1277, 0.133]], "relaxed_in": "r²SCAN+U (U = 1.7 eV on Mn and 1.4 eV on Ti)", "starting_structure": "a calculated one from the Materials Project"}, "values": {"magnetic_order": "ferrimagnetic", "kind_of_order_is_decided_in_this_method": false, "net_moment_μB_per_formula_unit": 1.0, "magnetisation_T": 0.015, "site_moments_μB": {"Mn1": 2.47, "Mn2": 2.55, "Mn3": -2.51, "Mn4": 2.46, "Mn5": -2.61, "Mn6": -2.61, "Mn7": -2.51, "O1": 0.14, "O2": 0.12, "O3": 0.05, "O4": 0.11, "O5": 0.22, "O6": 0.08, "O8": 0.08, "O9": 0.06, "O10": 0.12, "O11": 0.09, "O12": 0.11, "O13": 0.09, "O15": 0.2, "O16": 0.06, "O17": 0.06, "O18": 0.15, "O20": 0.16, "O24": 0.05, "O25": 0.07, "O26": 0.09, "O27": 0.1, "O28": 0.04, "O29": 0.12, "O30": 0.03, "O33": 0.1, "O34": 0.04, "O35": 0.07, "O36": 0.08, "O37": 0.07, "O38": 0.04, "O39": 0.12, "O41": 0.12, "O42": 0.07, "O44": 0.1, "O47": 0.04}, "spin_polarisation_at_fermi_level_percent": -97, "whole_band_gap_of_the_insulating_spin_eV": 2.16, "list_of_orders": [{"order": "the ground state's order (spins opposed in none of the Mn5–Mn7 pairs at 4.55 Å, all of the Mn2–Mn3 pairs at 4.56 Å, all of the Mn4–Mn6 pairs at 4.58 Å, all of the Mn2–Mn6 pairs at 4.81 Å and all of the Mn3–Mn4 pairs at 4.87 Å)", "energy_meV_per_magnetic_atom": -4.4}, {"order": "spins opposed in all of the Mn5–Mn7 pairs at 4.55 Å, all of the Mn2–Mn3 pairs at 4.56 Å, all of the Mn4–Mn6 pairs at 4.58 Å, all of the Mn2–Mn6 pairs at 4.81 Å and none of the Mn3–Mn4 pairs at 4.87 Å", "energy_meV_per_magnetic_atom": -1.6}, {"order": "parallel spins", "energy_meV_per_magnetic_atom": 0}]}, "ground_state": {"method": "r²SCAN+U", "program": "dft", "energy_above_hull_meV_per_atom": 85}, "notes_on_the_results": {"notes": ["By their coarse meshes of k-points, the list's energies can be several meV off.", "The polarisation is averaged over about 0.1 eV, and is negative since it favours the minority spin.", "The crystal's relaxation moved far from the starting structure.", "The magnetic order is undecided, since the lowest states are too close to rank with confidence. One of them has opposed spins and no net moment, and the values are for another. Spins are opposed in all of the Mn2–Mn3 pairs at 4.56 Å and in all of the Mn4–Mn6 pairs at 4.58 Å.", "This is the lowest state found from 71 collinear starts. The list's distances and energies, per Mn, are from rougher runs with fewer k-points, on one structure close to the final one. With the two compared states relaxed and with the full k-points, this state lies 6.7 meV per Mn below parallel spins. The list leaves out further states, from +0.4 up.", "The electrons with a U may settle in several states, and this is the lowest that a search found in this cell.", "The ground state's Fermi level lies about 0.2 eV below a gap of about 1.8 eV, with 4 holes between them for every 68 atoms. It is a half-metal, with its gap in the majority spin.", "The crystal comes out as a metal with its U, which suits insulators: a U favours moments, and an order of charges or orbitals that would open a gap can be missed."]}}